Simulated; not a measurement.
{"formula": "Sn3Bi", "space_group": "P4/mmm", "property": "electric field gradients and quadrupole couplings", "method": {"name": "r²SCAN+rVV10", "program": "dft", "known_error": "In our tests on 74 crystals, 83 quadrupole couplings of various elements lay typically 10% from the measured ones, and within 25% four times in five, though small ones can be far off."}, "notes": ["Spin–orbit coupling is left out, which can move the gradients at and beside Sn and Bi. In our tests it moved some heavy elements' by next to nothing, and Bi's in Bi₂Se₃ by over half."], "caution": "Some of these results are doubtful; see the notes after them.", "values": {"sites": null}, "structure": {"cell": {"a": 4.373, "c": 6.183}, "sites": [["Sn", "1a", 0, 0, 0], ["Sn", "1b", 0, 0, 0.5], ["Sn", "1c", 0.5, 0.5, 0], ["Bi", "1d", 0.5, 0.5, 0.5]], "relaxed_in": "r²SCAN+rVV10", "starting_structure": "a calculated one from the Alexandria database"}, "ground_state": {"method": "r²SCAN+rVV10", "program": "dft", "energy_above_hull_meV_per_atom": 95, "magnetic_order": "none"}, "notes_on_the_results": {"notes": ["The gradients are for atoms at rest. Vzz is the tensor's principal value of largest size, in 10²¹ V/m², and η its asymmetry. C_Q is the size of eQVzz/h, for ²⁰⁹Bi, which has spin 9/2 and Q = −422 mb (arXiv:2503.19488). A site's number counts its element's sites in the structure's order. None is given as a value, since a gradient at Bi didn't settle.", "The gradient at Bi didn't settle, since its Vzz of about −0.01 changes by 0.18 on a coarser mesh of k-points.", "Vzz at other sites: Sn1 −0.36, Sn2 −5.11, Sn3 +4.77.", "At another element's site that isn't called unsure, a coarser mesh of k-points may change the gradient by up to a quarter, or by 0.04 × 10²¹ V/m² where it is small."]}, "run_times": {"this_property": ["r²SCAN+rVV10 single point with electric field gradients, 2 runs (4 atoms, 800 eV cutoff): 16 s (3,380 k-points) and 42 s (8,424 k-points) on 16 vCPUs (Intel Xeon)."]}}